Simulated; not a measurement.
{"formula": "Na2CeHfSe4", "space_group": "P2/m", "property": "Bader charges", "method": {"name": "r²SCAN+rVV10, with Bader's analysis of the density", "program": "our DFT code", "known_error": "In our tests on over 100 crystals, our DFT code's and VASP's mean charges of an element differed by 0.01 e in the median, and by about 0.3 e at most, in perchlorates, where our DFT code's match a calculation with all the electrons."}, "notes": ["A Bader charge is not an oxidation state: in a salt it's usually smaller, and in an alloy it also counts how the atoms share the space.", "Our own script averages the atoms' charges, and gives any maximum of the density on a bond between two like atoms of a non-metal or metalloid to those atoms.", "Electrons between the atoms, as in an electride, count as an atom's unless the density has a maximum there.", "The values leave out spin–orbit coupling.", "The remaining notes are on the crystal's structure and ground state.", "r²SCAN leaves the 4f electron of trivalent Ce at the Fermi level, which can make an insulator a metal. A partly filled 4f shell has several states in r²SCAN, and a calculation can end in one that is up to 0.1 eV per atom above the lowest.", "r²SCAN+rVV10 can give a metal moments that are too large, or that the real one lacks, and can choose the wrong order."], "caution": "The crystal's structure or ground state is in some doubt; see the notes after the results.", "structure": {"cell": {"a": 7.059, "b": 4.002, "c": 7.297, "beta": 108.15}, "sites": [["Na", "1a", 0, 0, 0], ["Na", "1e", 0.5, 0.5, 0], ["Ce", "1f", 0, 0.5, 0.5], ["Hf", "1g", 0.5, 0, 0.5], ["Se", "2m", 0.2711, 0, 0.7392], ["Se", "2n", 0.2782, 0.5, 0.273]], "relaxed_in": "r²SCAN+rVV10", "starting_structure": "a calculated one from the Alexandria database"}, "values": {"mean_charges_e": {"Na": 0.86, "Ce": 1.69, "Hf": 1.95, "Se": -1.34}, "mean_basin_volumes_Å3": {"Na": 9.4, "Ce": 20.8, "Hf": 14.7, "Se": 35.4}}, "ground_state": {"method": "r²SCAN+rVV10", "program": "our DFT code", "energy_above_hull_meV_per_atom": 69, "magnetic_order": "antiferromagnetic", "kind_of_order_is_decided_in_this_method": false}, "notes_on_the_results": {"notes": ["The remaining notes are on the crystal's structure and ground state.", "The magnetic order is undecided, since the lowest states are too close to rank with confidence."]}, "run_times": {"this_property": ["Our DFT code, r²SCAN+rVV10 single point with Bader charges (16 atoms, 216 k-points, spin-polarised): 2.1 min on 16 vCPUs (Intel Xeon)."]}}